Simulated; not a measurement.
{"formula": "Ta4GaC2", "space_group": "Cmcm", "property": "plasma frequency and Fermi velocity", "method": {"name": "r²SCAN", "program": "The DFT code and BoltzTraP2 26.3.1", "known_error": "In our tests on 28 metals, its plasma frequencies missed the measured ones by 13% in the median and were mostly too high, most of all in the magnets Fe and FeSn, at 1.7 and 2.6 times the measured."}, "notes": ["BoltzTraP2 interpolated the bands from 513 irreducible k-points. The sums over the Fermi surface are at 300 K, without spin–orbit coupling. The plasma frequency is Drude's, unscreened. All electrons are taken to have one mean free path λ, which isn't calculated. Correlations that make electrons heavier are left out."], "structure": {"cell": {"a": 3.275, "b": 10.547, "c": 11.104}, "sites": [["Ta", "4a", 0, 0, 0], ["Ta", "4c", 0, 0.4171, 0.25], ["Ta", "8f", 0, 0.2645, 0.6089], ["Ga", "4c", 0, 0.1047, 0.25], ["C", "8f", 0, 0.3633, 0.0614]], "relaxed_in": "r²SCAN", "starting_structure": "a calculated one from the Alexandria database"}, "values": {"plasma_frequency_eV": 3.34, "rms_fermi_velocity_1e5_m_per_s": 4.03, "resistivity_times_mean_free_path_1e-16_ohm_m2": 20.0, "lowest_plasma_frequency_eV": 2.62, "highest_plasma_frequency_eV": 3.84, "resistivity_times_mean_free_path_along_best_axis_1e-16_ohm_m2": 15.8, "resistivity_times_mean_free_path_along_worst_axis_1e-16_ohm_m2": 28.8}, "ground_state": {"method": "r²SCAN", "program": "dft", "energy_above_hull_meV_per_atom": 63, "magnetic_order": "none"}, "notes_on_the_results": {"notes": ["The plasma frequency is 3.84 eV along a, 3.43 along c and 2.62 along b, with a root mean square of 3.34. On their own k-mesh, these sums have 0.36 states per eV and atom at the Fermi level.", "The resistivity times λ is 15.8 × 10⁻¹⁶ Ω m² along a, 19.3 along c and 28.8 along b, with a harmonic mean of 20.0."]}, "run_times": {"this_property": ["r²SCAN single point with band energies, 5 runs (14 atoms, 240 k-points): from 9 s (bands at 96 k-points) to 22 s (bands at 320 k-points) on 16 vCPUs (AMD EPYC), summing to 85 s.", "BoltzTraP2, band interpolation and Boltzmann transport, 3 runs (14 atoms, 7 bands): from 3 s (96 irreducible k-points) to 4 s (513 irreducible k-points) on 4 vCPUs (Intel Xeon), summing to 11 s.", "Together these used 23 vCPU-minutes."]}}